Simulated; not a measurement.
{"formula": "CaNb3O6", "space_group": "Immm", "property": "a calculation that gave no result", "of": {"calculation": "a fit to the energies of spin orders", "settings": {"transition": "Néel"}}, "method": {"name": "a fit to the energies of spin orders, for the crystal as relaxed in r²SCAN", "program": "The DFT code for the ground state"}, "notes": ["The remaining notes are on the crystal's structure and ground state.", "r²SCAN can choose the wrong magnetic order, or give one to a crystal that really has none."], "caution": "The crystal's structure or ground state is in some doubt; see the notes after the results.", "structure": {"cell": {"a": 6.708, "b": 7.074, "c": 10.276}, "sites": [["Ca", "4e", 0.2474, 0, 0], ["Nb", "4f", 0.3071, 0.5, 0], ["Nb", "8l", 0, 0.2242, 0.2767], ["O", "4i", 0, 0, 0.158], ["O", "4j", 0.5, 0, 0.1594], ["O", "16o", 0.2288, 0.3025, 0.1342]], "relaxed_in": "r²SCAN", "starting_structure": "a calculated one from the Open Quantum Materials Database"}, "ground_state": {"method": "r²SCAN", "program": "dft", "energy_above_hull_meV_per_atom": 12, "magnetic_order": "antiferromagnetic"}, "notes_on_the_results": {"notes": ["The calculation in r²SCAN gave no ordering temperature. The couplings were to be fitted to the energies of collinear orders. 14 runs were made, in cells of up to 40 atoms, of which 6 are left out, for moments that changed their sizes or directions. The k-meshes have 36 to 72 points. That leaves too few to fix the couplings, so there are no values. Spins that turn over or change size with their order don't follow a Heisenberg model.", "The remaining notes are on the crystal's structure and ground state.", "In r²SCAN, a gap as narrow as this crystal's is often half the real one, or less."]}, "run_times": {"this_calculation": ["r²SCAN single point, 16 runs (spin-polarised): from 23 s to 83 s (both of those: 40 atoms, 36 k-points) on 16 vCPUs, summing to 13 min.", "r²SCAN single point, 4 runs (20 atoms, 72 k-points, spin-polarised): 29 to 71 s each on 4 vCPUs (AMD EPYC), summing to 3.7 min.", "Together these used 3.7 vCPU-hours."]}}